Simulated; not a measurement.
{"formula": "Ba2GaSbO", "space_group": "P2_1/m", "property": "electronic permittivity and Born charges", "method": {"name": "HSE06 perturbation theory, with the ions held, on the structure from r²SCAN+rVV10", "program": "dft", "known_error": "In our tests of HSE06 on 19 crystals without moments, the electronic permittivity was typically 2% from the measured one, and at worst 35% too low."}, "notes": ["The indices and the reflectance, at normal incidence, hold well below the gap and above the vibrations, and the polarisability is by Clausius and Mossotti's relation. A single permittivity is a mean over directions, and the single index and the reflectance follow from the mean electronic permittivity. The principal indices are listed lowest first, and the birefringence is their spread.", "Tensors have x along a and y in the plane of a and b, and a Born tensor is that of the atom at its site's listed position, with a row for each direction of the field. An element's sites are numbered in the structure's order.", "The structure's stability wasn't tested in HSE06.", "The values leave out spin–orbit coupling."], "caution": "Some of these results are doubtful; see the notes after them.", "values": {"electronic_permittivity": 9.3, "refractive_index": 3.05, "principal_refractive_indices": [2.662, 3.1, 3.348], "birefringence": 0.686, "reflectance_below_the_gap": 0.256, "electronic_polarisability_Å3_per_formula_unit": 26.2, "electronic_permittivity_tensor": [[8.75, 0, -1.19], [0, 11.2, 0], [-1.19, 0, 7.94]], "born_charges_e": [{"site": "Ba1", "mean": 2.31, "tensor": [[3.37, 0, 0.03], [0, 1.61, 0], [-0.46, 0, 1.95]]}, {"site": "Ba2", "mean": 2.81, "tensor": [[2.52, 0, -0.21], [0, 2.77, 0], [0.2, 0, 3.15]]}, {"site": "Ga", "mean": 0.97, "tensor": [[0.53, 0, 0.5], [0, 1.93, 0], [0.38, 0, 0.44]]}, {"site": "Sb", "mean": -3.14, "tensor": [[-2.52, 0, 0.35], [0, -4.03, 0], [0.12, 0, -2.87]]}, {"site": "O", "mean": -2.94, "tensor": [[-3.9, 0, -0.66], [0, -2.27, 0], [-0.24, 0, -2.66]]}]}, "structure": {"cell": {"a": 6.807, "b": 4.539, "c": 9.98, "beta": 104.46}, "sites": [["Ba", "2e", 0.1864, 0.25, 0.4088], ["Ba", "2e", 0.7045, 0.25, 0.9135], ["Ga", "2e", 0.649, 0.25, 0.3235], ["Sb", "2e", 0.1736, 0.25, 0.7881], ["O", "2e", 0.3729, 0.25, 0.2205]], "relaxed_in": "r²SCAN+rVV10", "starting_structure": "a calculated one from the Alexandria database"}, "ground_state": {"method": "r²SCAN+rVV10", "program": "dft", "energy_above_hull_meV_per_atom": 60, "magnetic_order": "none"}, "notes_on_the_results": {"notes": ["Where the gap without exact exchange is narrow or closed, as it is here, HSE06's electronic permittivity can be far off.", "The remaining notes are on the crystal's structure and ground state.", "In r²SCAN+rVV10, a gap as narrow as this crystal's is often half the real one, or less."]}, "run_times": {"this_property": ["HSE06 single point (10 atoms, 32 k-points): 31 s on 16 vCPUs (Intel Xeon).", "HSE06 DFPT permittivity and Born charges with their ground state (10 atoms, 32 k-points, 720-point non-uniform k-mesh for the field's response in a reduced basis, 12-point k-mesh for the exact exchange in that response): 81 min on 32 vCPUs (Intel Xeon).", "Together these used 43 vCPU-hours."]}}